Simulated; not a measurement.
{"formula": "Sc3Au4Si4", "space_group": "Immm", "property": "plasma frequency and Fermi velocity", "method": {"name": "r²SCAN", "program": "The DFT code and BoltzTraP2 26.3.1", "known_error": "In our tests on 28 metals, its plasma frequencies missed the measured ones by 13% in the median and were mostly too high, most of all in the magnets Fe and FeSn, at 1.7 and 2.6 times the measured."}, "notes": ["BoltzTraP2 interpolated the bands from 454 irreducible k-points. The sums over the Fermi surface are at 300 K, without spin–orbit coupling. The plasma frequency is Drude's, unscreened. All electrons are taken to have one mean free path λ, which isn't calculated. Correlations that make electrons heavier are left out."], "structure": {"cell": {"a": 4.103, "b": 6.835, "c": 13.687}, "sites": [["Sc", "2a", 0, 0, 0], ["Sc", "4j", 0.5, 0, 0.3781], ["Au", "8l", 0, 0.2959, 0.3341], ["Si", "4h", 0, 0.1747, 0.5], ["Si", "4i", 0, 0, 0.2168]], "relaxed_in": "r²SCAN", "starting_structure": "a calculated one from the Alexandria database"}, "values": {"plasma_frequency_eV": 2.71, "rms_fermi_velocity_1e5_m_per_s": 4.72, "resistivity_times_mean_free_path_1e-16_ohm_m2": 35.1, "lowest_plasma_frequency_eV": 1.92, "highest_plasma_frequency_eV": 3.62, "resistivity_times_mean_free_path_along_best_axis_1e-16_ohm_m2": 22.1, "resistivity_times_mean_free_path_along_worst_axis_1e-16_ohm_m2": 68.8}, "ground_state": {"method": "r²SCAN", "program": "dft", "energy_above_hull_meV_per_atom": 51, "magnetic_order": "none"}, "notes_on_the_results": {"notes": ["The plasma frequency is 3.62 eV along a, 2.30 along b and 1.92 along c, with a root mean square of 2.71. On their own k-mesh, these sums have 0.22 states per eV and atom at the Fermi level.", "The resistivity times λ is 22.1 × 10⁻¹⁶ Ω m² along a, 39.0 along b and 68.8 along c, with a harmonic mean of 35.1."]}, "run_times": {"this_property": ["r²SCAN single point with band energies, 5 runs (11 atoms, 240 k-points): from 10 s (bands at 77 k-points) to 24 s (bands at 320 k-points) on 16 vCPUs (AMD EPYC), summing to 89 s.", "BoltzTraP2, band interpolation and Boltzmann transport, 3 runs (11 atoms, 5 bands): from 8 s (77 irreducible k-points) to 9 s (454 irreducible k-points) on 4 vCPUs (AMD EPYC), summing to 25 s.", "Together these used 25 vCPU-minutes."]}}